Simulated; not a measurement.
{"formula": "Ge5Se6", "space_group": "C2/m", "property": "plasma frequency and Fermi velocity", "method": {"name": "r²SCAN", "program": "The DFT code and BoltzTraP2 26.3.1", "known_error": "In our tests on 28 metals, its plasma frequencies missed the measured ones by 13% in the median and were mostly too high, most of all in the magnets Fe and FeSn, at 1.7 and 2.6 times the measured."}, "notes": ["BoltzTraP2 interpolated the bands from 4906 irreducible k-points. The sums over the Fermi surface are at 300 K, without spin–orbit coupling. The plasma frequency is Drude's, unscreened. All electrons are taken to have one mean free path λ, which isn't calculated. Correlations that make electrons heavier are left out."], "values": {"plasma_frequency_eV": 2.89, "rms_fermi_velocity_1e5_m_per_s": 4.36, "resistivity_times_mean_free_path_1e-16_ohm_m2": 28.4, "lowest_plasma_frequency_eV": 2.74, "highest_plasma_frequency_eV": 3.06, "resistivity_times_mean_free_path_along_best_axis_1e-16_ohm_m2": 25.5, "resistivity_times_mean_free_path_along_worst_axis_1e-16_ohm_m2": 31.7}, "structure": {"cell": {"a": 6.703, "b": 11.729, "c": 6.752, "beta": 109.16}, "sites": [["Ge", "2a", 0, 0, 0], ["Ge", "4g", 0, 0.3206, 0], ["Ge", "4h", 0, 0.1548, 0.5], ["Se", "4i", 0.2404, 0, 0.7431], ["Se", "8j", 0.2434, 0.1685, 0.2447]], "relaxed_in": "r²SCAN", "starting_structure": "a calculated one from the Alexandria database"}, "ground_state": {"method": "r²SCAN", "program": "dft", "energy_above_hull_meV_per_atom": 113, "magnetic_order": "none"}, "notes_on_the_results": {"notes": ["The plasma frequency is 3.06 eV at 5° from c, 2.87 at 5° from the normal to the bc plane and 2.74 along b, with a root mean square of 2.89. On their own k-mesh, these sums have 0.38 states per eV and atom at the Fermi level.", "The resistivity times λ is 25.5 × 10⁻¹⁶ Ω m² at 9° from c, 28.6 at 9° from the normal to the bc plane and 31.7 along b, with a harmonic mean of 28.4."]}, "run_times": {"this_property": ["r²SCAN single point with band energies, 11 runs (11 atoms, 192 k-points): from 14 s (bands at 94 k-points) to 68 s (bands at 1,636 k-points) on 16 vCPUs (AMD EPYC), summing to 7.2 min.", "BoltzTraP2, band interpolation and Boltzmann transport, 4 runs (11 atoms, 4 bands): from 3 s (94 irreducible k-points) to 18 s (1,686 irreducible k-points) on 4 vCPUs, summing to 28 s.", "BoltzTraP2, band interpolation and Boltzmann transport (11 atoms, 4 bands, 4,906 irreducible k-points): 62 s on 32 vCPUs (AMD EPYC).", "Together these used 2.5 vCPU-hours."]}}